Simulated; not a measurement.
{"formula": "NbRuGe", "space_group": "P-62m", "property": "orbital make-up of the electronic states", "method": {"name": "r²SCAN, with Löwdin's projections of the states", "program": "our DFT code", "known_error": "In our tests on 61 crystals, our DFT code and VASP agreed within 0.05 eV on a centre and 1 point on a share nine times in ten, but another choice of orbitals often changes a share by 10 to 60% of itself, and typically moves a centre by 0.1 eV, or by 0.3 for an early metal's d and 0.7 for a metal's p."}, "notes": ["Our DFT code projects the states on free atoms' orbitals, made orthogonal by Löwdin's method, and our own script averages over energy, so counts and shares are approximate.", "A shell's centre is the mean energy of the middle 80% of its filled states, over all its element's atoms, and its marks are the means around their 10% and 90% points. Its count includes its share of the bonds, so a formally empty shell has one too.", "Energies are from the Fermi level, and states are counted down to −12 eV, or −17 for Nb 4d, Ge 4s and Ge 4p. A shell may have gaps between its marks, so its centre is a mean and needn't be a level. Weight in a distant band can pull a mark far out, and the centre too.", "Densities of states are of both spins, and are converged to about 5%, except beside narrow peaks and in dips. Those at the Fermi level are averaged over about 0.1 eV, so beside a steep edge they take in its tail.", "The rest of the states lies in shells that aren't named, such as most elements' outer s, or in no orbital, as between the atoms. Most metals' empty p shells aren't projected on, so their neighbours' counts and shares take in part of that weight."], "structure": {"cell": {"a": 6.475, "c": 3.818}, "sites": [["Nb", "3f", 0.421, 0, 0], ["Ru", "3g", 0.754, 0, 0.5], ["Ge", "1a", 0, 0, 0], ["Ge", "2d", "1/3", "2/3", 0.5]], "relaxed_in": "r²SCAN", "starting_structure": "a calculated one from the Alexandria database"}, "values": {"filled_shells": {"Nb 4d": {"electrons_per_atom": 4.2, "centre_eV": -2.78, "lower_mark_eV": -6.4, "upper_mark_eV": -0.6}, "Ru 4d": {"electrons_per_atom": 7.4, "centre_eV": -2.83, "lower_mark_eV": -5.3, "upper_mark_eV": -0.9}, "Ge 4s": {"electrons_per_atom": 1.2, "centre_eV": -10.01, "lower_mark_eV": -10.8, "upper_mark_eV": -6.4}, "Ge 4p": {"electrons_per_atom": 2.9, "centre_eV": -4.1, "lower_mark_eV": -6.0, "upper_mark_eV": -1.5}}, "states_at_the_fermi_level_per_eV_per_atom": 0.75, "mean_states_per_eV_per_atom_in_ranges_from_the_fermi_level": {"−1.5 to 0 eV": 0.68, "−0.3 to 0 eV": 0.69, "0 to 0.3 eV": 0.51, "0 to 1.5 eV": 0.82}, "shares_at_the_fermi_level_percent": {"Nb 4d": 51, "Ru 4d": 39, "Ge 4p": 6, "Ge 4s": 1, "the rest": 3}, "states_at_the_fermi_level_per_eV_per_atom_of_its_element": {"Nb 4d": 1.14, "Ru 4d": 0.88, "Ge 4s": 0.015, "Ge 4p": 0.14}}, "ground_state": {"method": "r²SCAN", "program": "our DFT code", "energy_above_hull_meV_per_atom": 24, "magnetic_order": "none"}, "notes_on_the_results": {"notes": ["Within 1.5 eV of the Fermi level the density of states, per eV and atom and averaged over about 0.1 eV, is highest (1.23) at −1.35 eV. Within 1.5 eV of the Fermi level it is lowest (0.36) at +0.25 eV.", "The remaining notes are on the crystal's structure and ground state.", "The crystal lies 24 meV per atom above another structure of this formula, one built by analogy with a form of NbRuSi, in space group Ima2."]}, "run_times": {"this_property": ["Our DFT code, r²SCAN single point with density of states (9 atoms, 441 k-points, 2,448-point k-mesh for the density of states): 41 s on 16 vCPUs (Intel Xeon)."]}}